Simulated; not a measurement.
{"formula": "Ba3P3O10Cl", "space_group": "Pca2_1", "property": "relaxed structure and formation energy", "method": {"name": "r²SCAN", "program": "dft", "known_error": "On oxides and halides in our tests, it missed measured formation enthalpies by 0.07 eV per atom and volumes by 1% on average. Its competing phases and elements may have used any of our builds. Put on one zero, their energies agreed within 0.13 meV per atom in nine of ten, but about one magnetic run in fifty ended in another state."}, "notes": ["A learned potential took the relaxation's first steps, and DFT finished it. No distortion of lower symmetry was looked for, except any that an order of spins or orbitals brings, so the crystal may be unstable against one.", "The hull is built from a list of measured and predicted phases of these elements, in the same method. Most of those were relaxed by a learned potential and then loosely by DFT, which in a few left the potential's cell as it was.", "A label such as Ba1 counts that element's sites, in the structure's order.", "The formation energy is relative to bcc Ba, black P (measured enthalpies usually start from red P or else from white P, which lies higher), O₂ molecules and Cl₂ molecules.", "Our list of phases has no other structure of this formula, so none was compared.", "The gap in r²SCAN is typically 20 to 30% too narrow, by our tests."], "values": {"formation_energy_eV_per_atom": -2.947, "energy_above_hull_meV_per_atom": 0, "cohesive_energy_eV_per_atom": 5.65, "band_gap_eV": 6.02, "gap_is_direct": true, "least_direct_gap_eV": 6.02, "density_g_per_cm3": 4.1, "volume_Å3_per_atom": 16.71, "magnetic_order": "none", "dimensions_of_bonding": 3, "is_polar": true, "nearest_neighbours_Å": {"P–O": 1.5, "Ba–O": 2.69, "Ba–Cl": 3.07}, "neighbours": {"Ba1": "9 O at 2.69 to 3.24 Å and 1 Cl at 3.23 Å [1 more O at 3.82 Å]", "Ba2": "7 O at 2.73 to 3.20 Å and 2 Cl at 3.07 and 3.11 Å [2 more O at 3.77 to 3.79 Å]", "Ba3": "8 O at 2.75 to 3.15 Å and 1 Cl at 3.28 Å [1 more O at 3.70 Å]", "P1, P2 and P3": "4 O at 1.50 to 1.64 Å", "O1, O5, O6, O9 and O10": "1 P at 1.50 to 1.53 Å and 3 Ba at 2.73 to 3.24 Å", "O2": "2 P at 1.58 and 1.62 Å (142° apart)", "O3": "1 P at 1.50 Å and 2 Ba at 2.80 and 2.84 Å", "O4": "2 P at 1.59 and 1.64 Å (141° apart) and 1 Ba at 2.85 Å", "O7": "1 P at 1.52 Å and 3 Ba (1 at 2.75, 1 at 2.79 and 1 at 2.87 Å)", "O8": "1 P at 1.52 Å and 3 Ba (1 at 2.69, 1 at 2.82 and 1 at 3.20 Å)", "Cl": "4 Ba at 3.07 to 3.28 Å"}, "shortest_distances_of_other_pairs_Å": {"Ba–P": 3.44}, "lowest_mixture_of_other_formulas": [{"formula": "Ba2P2O7", "space_group": "Pnma", "share_of_atoms": 0.647, "formation_energy_eV_per_atom": -3.018, "structure_is_from": "the Materials Project"}, {"formula": "BaP2O6", "space_group": "P2_1/c", "share_of_atoms": 0.265, "formation_energy_eV_per_atom": -2.737, "structure_is_from": "the Materials Project"}, {"formula": "BaCl2", "space_group": "Fm-3m", "share_of_atoms": 0.088, "formation_energy_eV_per_atom": -2.951, "structure_is_from": "the Materials Project"}], "energy_above_that_mixture_meV_per_atom": -9}, "measured": ["Measured at an unlisted temperature: a = 14.277 Å, b = 5.597 Å and c = 14.159 Å (Yu et al., Journal of the American Chemical Society, 2013; COD 4120694). The relaxed volume is 0.4% larger. In the measured cell, the relaxed fractional coordinates put every atom within 0.10 Å of its measured place.", "Measured: volume 16.64 Å³/atom (293 K, diffraction)."], "structure": {"cell": {"a": 14.265, "b": 5.607, "c": 14.203}, "sites": [["Ba", "4a", 0.0582, 0.0126, 0], ["Ba", "4a", 0.1838, 0.5013, 0.4265], ["Ba", "4a", 0.2027, 0.9981, 0.7127], ["P", "4a", 0.0327, 0.4997, 0.6537], ["P", "4a", 0.0833, 0.5132, 0.8605], ["P", "4a", 0.1789, 0.4904, 0.1306], ["O", "4a", 0.0085, 0.5159, 0.9361], ["O", "4a", 0.0243, 0.5377, 0.7637], ["O", "4a", 0.0484, 0.2415, 0.6315], ["O", "4a", 0.0686, 0.4099, 0.1247], ["O", "4a", 0.0988, 0.6769, 0.6103], ["O", "4a", 0.1381, 0.2809, 0.8577], ["O", "4a", 0.1469, 0.731, 0.8652], ["O", "4a", 0.1864, 0.7347, 0.0854], ["O", "4a", 0.2096, 0.4855, 0.2322], ["O", "4a", 0.2219, 0.2904, 0.072], ["Cl", "4a", 0.1204, 0.9979, 0.3605]], "relaxed_in": "r²SCAN", "before_relaxation": {"source": "a measured one from the Crystallography Open Database", "space_group": "Pca2_1", "cell": {"a": 14.277, "b": 5.597, "c": 14.159}, "sites": [["Ba", "4a", 0.0577, 0.0127, 0], ["Ba", "4a", 0.1829, 0.4991, 0.4269], ["Ba", "4a", 0.2027, 0.9973, 0.7132], ["P", "4a", 0.0349, 0.5034, 0.6515], ["P", "4a", 0.0852, 0.5137, 0.8594], ["P", "4a", 0.1774, 0.4913, 0.1316], ["O", "4a", 0.0082, 0.5182, 0.9326], ["O", "4a", 0.0298, 0.5447, 0.7604], ["O", "4a", 0.0508, 0.2467, 0.6299], ["O", "4a", 0.0676, 0.4099, 0.1254], ["O", "4a", 0.098, 0.6797, 0.605], ["O", "4a", 0.1385, 0.2804, 0.8571], ["O", "4a", 0.1481, 0.7301, 0.8671], ["O", "4a", 0.1841, 0.7352, 0.0879], ["O", "4a", 0.208, 0.4827, 0.2329], ["O", "4a", 0.2205, 0.2921, 0.0728], ["Cl", "4a", 0.1205, 0.9963, 0.3612]]}}, "notes_on_the_results": {"notes": ["Through its 9 O and 1 Cl, Ba1 shares a face with 1 Ba, edges with 6 Ba and 4 P, and corners with 3 Ba and 2 P. Through its 7 O and 2 Cl, Ba2 shares faces with 3 Ba, edges with 4 Ba and 2 P, and corners with 3 Ba and 3 P. Through its 8 O and 1 Cl, Ba3 shares faces with 2 Ba, edges with 4 Ba and 2 P, and corners with 4 Ba and 4 P. Through its 4 O, P1 shares an edge with 1 Ba, and corners with 4 Ba and 2 P (P–O–P 141 to 142°). Through its 4 O, P2 shares edges with 3 Ba, and corners with 3 Ba and 1 P (P–O–P 142°). Through its 4 O, P3 shares edges with 4 Ba, and corners with 2 Ba and 1 P (P–O–P 141°).", "The BaCl₂ in the mixture lies 4 meV per atom below its usual form, which is in space group Pnma (COD 1528836).", "The relaxed crystal is itself among the listed phases, one from the Materials Project, and the Materials Project or the COD lists a sample in its space group.", "No moments survive from a start with parallel spins.", "The band gap is direct, at Γ."]}, "run_times": {"relaxation_and_ground_state": ["The learned potential PET-MAD, first guess at the structure, which DFT may not use (68 atoms): 23 s on 4 vCPUs (Intel Xeon).", "r²SCAN single point, 2 runs (68 atoms): 42 s (8 k-points, spin-polarised) and 95 s (32 k-points) on 16 vCPUs.", "r²SCAN relaxation (68 atoms, 8 k-points, 6 steps): 92 s on 16 vCPUs (Intel Xeon).", "r²SCAN single point with band energies, 2 runs (68 atoms, 8 k-points): 40 s (bands at 4 k-points) and 42 s (bands at 19 k-points) on 16 vCPUs.", "Together these used 84 vCPU-minutes."]}}